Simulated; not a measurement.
{"formula": "CrB2", "space_group": "P6/mmm", "property": "the elastic constants, and the bulk, shear and Young's moduli", "method": {"name": "small strains, starting from the crystal as relaxed in vdW-DF2", "program": "VASP 6.6.1", "run_in": "vdW-DF2", "as_run": ["VASP strained the relaxed crystal, in vdW-DF2."], "in_general": "The cell is strained slightly along each independent direction, its atoms are relaxed, and the elastic constants are read from the stresses, in the ground state's own method and magnetic order. The moduli are Hill's means for a dense polycrystal at 0 K. They say how a perfect crystal gives at first, and nothing of when it yields or breaks. Our DFT code, VASP or ABINIT gives the forces and stresses, and our own scripts fit the constants to them. Outside our DFT code they also relax the atoms, and they correct VASP's stress for its cutoff."}, "notes": ["VASP strained the relaxed crystal, in vdW-DF2."], "values": {"bulk_modulus_in_GPa": 223, "shear_modulus_in_GPa": 162, "Young's_modulus_in_GPa": 391}, "structure": {"cell": {"a": 2.972, "c": 3.15}, "sites": [["Cr", "1a", 0, 0, 0], ["B", "2d", "1/3", "2/3", 0.5]], "relaxed_in": "vdW-DF2", "starting_structure": "a measured one from the Crystallography Open Database"}, "notes_on_the_results": {"notes": ["Elastic constants in GPa (atoms relaxed under strains of about 2%, x along a and y in the plane of a and b, averaged over magnetic domains): C₁₁ = 552, C₁₂ = 117, C₁₃ = 84.4, C₃₃ = 373, C₄₄ = 115.", "A polycrystal, by Hill's mean: bulk modulus 223 GPa, shear modulus 162 GPa, Young's modulus 391 GPa, Poisson's ratio 0.21."]}, "run_times": {"this_calculation": ["The learned potential PET-OMat, finite-difference Hessian to precondition DFT's relaxation, 7 runs (6 atoms): 9 to 13 s each on 4 vCPUs (Intel Xeon), summing to 75 s.", "VASP, vdW-DF2 relaxation in a fixed cell for the elastic constants, 7 runs (6 atoms, 6,279 k-points, spin-polarised): from 8.7 min (2 steps) to 36 min (3 steps) on 16 vCPUs, summing to 3.2 h.", "Together these used 51 vCPU-hours."]}}